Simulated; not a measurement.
{"formula": "OsAs2", "space_group": "Pnnm", "property": "relaxed structure and ground state", "method": {"name": "HSEsol", "program": "dft", "in_general": "The crystal is relaxed with density functional theory in a plane-wave PAW code, using HSEsol, a hybrid of PBEsol with a quarter of exact exchange at short range, with spin. DFT starts from a learned potential's guess (PET-MAD or PET-OMat) where that lies near the starting structure, and from the starting structure too where the guess goes far. A few collinear magnetic orders are tried wherever a moment survives, and the relaxation keeps the starting symmetry unless such an order lowers it. All this is at 0 K, for perfectly ordered crystals, without zero-point energy, spin–orbit coupling, a Hubbard U or long-range dispersion forces. Here r²SCAN relaxes each crystal first and searches its magnetic orders. HSEsol then relaxes it again on a coarser k-mesh, and its energy is corrected to the usual mesh by the change that r²SCAN shows between the two. In HSE06, where we tested it, that leaves an error of about 2 meV per atom in an insulator, and up to 20 in a metal. Where both functionals give a crystal no moments and a gap of over 0.15 eV, and r²SCAN shows that the coarser mesh displaces its structure, that is corrected in the same way.", "caveats": ["HSEsol keeps HSE06's screening length, which HSE06's authors chose partly by its agreement with 13 solids' measured band gaps, and this crystal may have been among them."]}, "structure": {"cell": {"a": 5.375, "b": 6.152, "c": 2.986}, "sites": [["Os", "2a", 0, 0, 0], ["As", "4g", 0.1698, 0.3664, 0]], "relaxed_in": "HSEsol", "starting_structure": "a measured one from the Crystallography Open Database", "before_relaxation": {"space_group": "Pnnm", "cell": {"a": 5.412, "b": 6.19, "c": 3.013}, "sites": [["Os", "2a", 0, 0, 0], ["As", "4g", 0.1701, 0.3671, 0]]}}, "values": {"volume_Å3_per_atom": 16.46, "density_g_per_cm3": 11.44, "formation_energy_eV_per_atom": -0.416, "band_gap_eV": 1.28, "least_direct_gap_eV": 1.62, "magnetic_order": "none"}, "measured": ["Measured at an unlisted temperature: a = 5.412 Å, b = 6.190 Å and c = 3.013 Å (Acta Chemica Scandinavica A 31, 253, 1977; COD 9009917). The relaxed volume is 2.2% smaller. In the measured cell, the relaxed fractional coordinates put every atom within 0.01 Å of its measured place."], "notes_on_the_results": {"notes": ["Relaxed OsAs₂: space group Pnnm, 6 atoms in the primitive cell, 16.46 Å³ per atom, 11.44 g/cm³", "Neighbours: Os has 6 As (2 at 2.43 and 4 at 2.46 Å) and 2 Os at 2.99 Å [OsAs₆ octahedron, angles 75 to 105°]. As has 3 Os (1 at 2.43 and 2 at 2.46 Å) and 1 As at 2.46 Å.", "Formation energy: −0.416 eV per atom, from hcp Os (space group P6_3/mmc) and black As (space group Cmce; HSEsol puts this form 19 meV per atom lower than grey As).", "Magnetism: no moments. No lower state with moments came from a search in r²SCAN, or from a start with high spins in HSEsol.", "r²SCAN had relaxed the crystal to 17.06 Å³ per atom.", "Band gap (HSEsol): 1.28 eV, indirect, from a point near k = (0, 0.39, 0.19) to a point near k = (0, 0, 0.21). The least direct gap is 1.62 eV, at a point near k = (0.01, 0.25, 0.22). On this structure r²SCAN's gap is 0.83 eV, and its least direct gap is 1.11 eV. Here k is in the reciprocal axes of the conventional cell."]}, "run_times": {"this_calculation": ["The learned potential PET-MAD, first guess at the structure, which DFT may not use (6 atoms): 12 s on 4 vCPUs (AMD EPYC).", "r²SCAN single point, 5 runs (6 atoms): from 4 s (72 k-points) to 7 s (480 k-points) on 4 vCPUs (AMD EPYC), summing to 30 s.", "r²SCAN relaxation (6 atoms, 168 k-points, 6 steps): 8 s on 4 vCPUs (AMD EPYC).", "HSEsol single point, 3 runs (6 atoms, 72 k-points): from 30 s to 69 s (spin-polarised) on 16 vCPUs (Intel Xeon), summing to 2.6 min.", "HSEsol relaxation (6 atoms, 72 k-points, 6 steps): 2.1 min on 16 vCPUs (Intel Xeon).", "r²SCAN single point with band energies, 3 runs (6 atoms, 240 k-points): from 5 s (bands at 38 k-points) to 8 s (bands at 228 k-points) on 4 vCPUs (AMD EPYC), summing to 18 s.", "HSEsol single point with band energies (6 atoms, 225 k-points, bands at 7 k-points): 1.7 min on 16 vCPUs (Intel Xeon).", "Together these used 1.8 vCPU-hours."]}}